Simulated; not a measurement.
{"step": "Rh(CH3C(CH2)CH3)Cl2* → RhCl2* + CH3C(CH2)CH3*", "face": "RhAl(110)", "about": "Part of a network of reactions for the thermal atomic layer deposition of RhAl on itself. The slab was cut from the crystal at rev-vdW-DF2's lattice (a = 2.990 Å), and is 6.4 Å thick, with its lowest 50% of atoms held and Al and Rh outermost. In rev-vdW-DF2 it had the lowest surface energy of 8 endings of 5 low-index faces that aren't polar, each in its smallest cell, at chemical potentials midway between those of the film's equilibria with its two neighbouring solids. In rev-vdW-DF2's tests of this slab with Cl, CO and an adatom, a finer k-mesh than the energies' moved an energy of adsorption by up to 0.04 eV (2.3%), a wider cell (where the site was the same) by 0.009 eV (0.5%), and more held layers by 0.06 eV (3.7%), where the percentages are of those energies' mean size.", "method": "Plane-wave PAW DFT in our DFT code. rev-vdW-DF2 made the structures and vibrations, from starts that learned potentials proposed, and r²SCAN+rVV10, optB88-vdW and RPBE are single points on those structures. optB88-vdW is close kin to rev-vdW-DF2, so their agreement shows little, and RPBE has no dispersion, so it binds large fragments too weakly. A star marks what is adsorbed. Each fragment is alone in its cell on a clean face, where a film that grows is crowded and rough. Energies are electronic, with no zero-point energy unless they say so. The slab is Al32Rh32, with its lowest 32 atoms held, in a cell of 1.01 nm² by 25 Å, with a dipole correction. Its k-mesh is 2×2 shifted for structures and 3×3 for energies, which are extrapolated from a Gaussian smearing of 0.2 eV. Each energy had a search for lower electronic states. rev-vdW-DF2's also tested for a magnet, and the other methods have spin only where it found one. Wavenumbers are with the slab held still, so by the reduced mass the stretch of a bond to one of its atoms is too low, by up to about half where that atom is much the lighter. Reactants and products are each at their lowest found, and apart, from runs that aren't among those timed here. Atoms count as bonded within 1.22 times the sum of their covalent radii plus 0.1 Å, and hollows of different stacking aren't told apart.", "search": "The learned potential PET-MAD began 64 scans, and refined the lowest, which it also tried at 24 other places. Another learned potential climbed from 32 copies of the lowest tops. A second search began from a low pose of Rh(CH3C(CH2)CH3)Cl2* that DFT had relaxed. DFT tried 3 of the lowest paths, and a lower one may exist. Moves between sites and conformers are taken to be faster than the step. One calculator jumped between all these structures, which is the likely cause of any warning on its trajectory's energy.", "known_errors": ["Against 15 barriers of small molecules on Ru, Rh, Ir and NiAl, derived from measurements (three are those of functionals that match molecular beams, one of them RPBE), the mean absolute error was 0.41 eV (46% of the mean size) in rev-vdW-DF2, 0.50 (55%) in r²SCAN+rVV10, 0.35 (39%) in optB88-vdW and 0.16 (18%) in RPBE. On average rev-vdW-DF2 put the 7 from the gas 0.56 eV (77%) too low, the 5 splittings on the surface 0.29 eV (31%) too low and the 3 recombinations 0.28 eV (22%) too high. In rev-vdW-DF2, 29 differences between them of over 0.2 eV (0.87 on average) were 58% off, and 86% had the right sign. So rev-vdW-DF2 missed our pass mark (0.2 eV and 25%, with differences under 50% off and 85% right in sign). RPBE met it. Trends between faces are barely tested. No measured case had a halogen, a precursor or a large ligand, or was on Mo or a silicide.", "In all 26 whole reactions that were checked against tabulated enthalpies (of metal halides, carbonyls and RuO₄), all four methods put the way from the gaseous precursor to the film too far uphill, by a mean 1.6 to 1.9 eV a molecule (47% to 57% of the mean size). Their spread doesn't show this error, and how it's shared among the steps is unknown.", "A random 162 steps were searched again on PET-MAD alone, about three times as hard and from another seed. In rev-vdW-DF2 its top was over 0.1 eV lower (about 14% of a typical barrier) in 24, and that much higher in 11. Only 10 of the lower ones were converged saddles that lead to the products, and those were at most 0.5 eV lower.", "As a test of the program alone, VASP made r²SCAN+rVV10 single points on the same structures for 1099 steps of smaller fragments without spin. Its barriers differed from our DFT code's by a mean 0.004 eV (0.6% of their mean size), and by at most 0.03."], "outcome": "On the lowest proposed path DFT found no saddle, and its start relaxed straight to the products. The top is no stationary point: DFT relaxed it with its reacting coordinates held where PET-MAD's path was highest, and with springs on any other bond within the adsorbate that was about to part.", "top_above_the_reactants_eV": {"rev-vdW-DF2": 0.38, "r²SCAN+rVV10": 0.49, "optB88-vdW": 0.34, "RPBE": 0.16, "range": "0.33 eV, 96% of their mean size (0.15 eV without RPBE)"}, "reaction_energy_eV": {"rev-vdW-DF2": -0.22, "r²SCAN+rVV10": -0.2, "optB88-vdW": -0.15, "RPBE": -0.18, "range": "0.07 eV, 37% of their mean size (0.07 eV without RPBE)", "signs": "agree"}, "rates": {"about": "By transition-state theory, at kT/h over the highest in free energy of the top and the two sides, with no tunnelling, diffusion or count of equivalent paths. Where two fragments meet, a constant is per site, and is to be multiplied by both coverages. The adsorbate's atoms vibrate harmonically on a rigid slab, with imaginary modes and those under 50 cm⁻¹ raised to that, which understates the entropy of what is loosely bound.", "°C": [200, 300, 400], "forward": {"rev-vdW-DF2_zero_point_change_to_the_top_eV": 0.0, "rev-vdW-DF2_prefactor_over_the_top_at_300_°C_per_s": "9.4e+12", "log10_rate_constant_per_s": {"rev-vdW-DF2": [8.9, 9.6, 10.1], "r²SCAN+rVV10": [7.7, 8.6, 9.3], "optB88-vdW": [9.3, 9.9, 10.4], "RPBE": [11.2, 11.5, 11.8], "range": [3.5, 2.9, 2.5], "range_without_RPBE": [1.6, 1.3, 1.1]}}, "backward": {"rev-vdW-DF2_zero_point_change_to_the_top_eV": -0.01, "rev-vdW-DF2_prefactor_over_the_top_at_300_°C_per_s": "2.4e+13", "log10_rate_constant_per_s": {"rev-vdW-DF2": [7.0, 8.2, 9.0], "r²SCAN+rVV10": [6.1, 7.4, 8.3], "optB88-vdW": [8.1, 9.1, 9.8], "RPBE": [9.7, 10.4, 10.9], "range": [3.6, 3.0, 2.6], "range_without_RPBE": [2.0, 1.7, 1.5]}}}, "in_rev-vdW-DF2": {"apart": {"Rh(CH3C(CH2)CH3)Cl2*": "Rh to 2 Al and 2 Rh; Cl to 1 Al and 1 Rh (×2)", "RhCl2*": "Rh to 2 Al and 2 Rh; Cl to 1 Rh (×2)", "CH3C(CH2)CH3*": "C to 1 Rh (×2)"}, "along_the_path": {"top": {"eV_against_the_top_on_the_structures_mesh": 0.0, "parting_Rh1–C2_Å": 2.47, "bonded": "Rh to 2 Al and 2 Rh; Cl to 1 Rh (×2)"}, "after": {"eV_against_the_top_on_the_structures_mesh": -0.02, "parting_Rh1–C2_Å": 2.91, "bonded": "Rh to 2 Al and 2 Rh; Cl to 1 Rh (×2)"}}, "at_the_top": {"bonds_to_the_slab_Å": {"Rh1–Al(s)": [2.37, 2.44], "Rh1–Rh(s)": [2.85, 2.86], "Cl14–Rh(s)": [2.48], "Cl15–Rh(s)": [2.46]}, "own_bonds_Å": {"Rh1–C2": 2.47, "C2–C5": 1.37, "C5–C6": 1.5, "C5–C10": 1.5, "Rh1–Cl14": 2.42, "Rh1–Cl15": 2.41}, "bader_charge_e": -1.4, "bader_charges_e": {"Rh1": -0.53, "C2": -0.1, "C5": -0.02, "C6": 0.03, "C10": 0.02, "Cl14": -0.47, "Cl15": -0.47}, "work_function_eV": {"clean": 5.05, "with_it": 4.55}, "d_band_centre_of_the_bonded_atoms_when_clean_eV": -1.61, "largest_move_of_a_slab_atom_Å": 0.1, "wavenumbers_cm-1": "30i 26 44 57 68 74 115 123 135 160 168 180 196 213 230 241 249 382 425 427 753 800 885 930 951 988 1041 1050 1268 1355 1358 1371 1411 1423 1431 1443 1567 2923 2929 2970 2982 3012 3026 3042 3108", "structure_Å": "Rh1 0.00 0.00 1.77; C2 -1.34 -1.58 3.11; H3 -2.28 -1.03 3.00; H4 -1.26 -2.53 2.57; C5 -0.47 -1.33 4.13; C6 0.63 -2.29 4.46; H7 0.80 -3.02 3.66; H8 1.58 -1.77 4.67; H9 0.35 -2.84 5.37; C10 -0.67 -0.20 5.10; H11 -1.55 0.40 4.86; H12 -0.78 -0.61 6.12; H13 0.22 0.46 5.13; Cl14 2.29 -0.60 2.27; Cl15 -1.67 1.64 2.33; Al(s) 0.93 1.35 -0.04; Al(s) -0.86 -1.25 -0.05; Rh(s) 1.82 -1.18 -0.10; Rh(s) -1.72 1.29 -0.10"}}, "run_times": ["a search for a fragment's poses with the learned potential PET-MAD (79 atoms): 1,033 s on 16 vCPUs (Intel Xeon).", "a search for a step's saddles with the learned potential PET-MAD, 2 runs (79 atoms): 2,583 to 2,989 s each on 16 vCPUs (AMD EPYC, Intel Xeon).", "rev-vdW-DF2 search for a saddle and its ends in our DFT code, with the learned potential PET-MAD choosing the steps, 2 runs (79 atoms): 1,481 to 1,502 s each on 16 vCPUs (AMD EPYC, Intel Xeon).", "rev-vdW-DF2 relaxation of a slab in our DFT code (64 atoms): 21 s on 16 vCPUs (AMD EPYC).", "rev-vdW-DF2 single point on a slab in our DFT code, with a search for lower electronic states, 3 runs (64 to 79 atoms): 12 to 712 s each on 16 vCPUs (AMD EPYC, Intel Xeon).", "r²SCAN+rVV10 single point on a slab in our DFT code, with a search for lower electronic states, 2 runs (64 to 79 atoms): 72 to 89 s each on 16 vCPUs (AMD EPYC).", "optB88-vdW single point on a slab in our DFT code, with a search for lower electronic states, 2 runs (64 to 79 atoms): 21 to 32 s each on 16 vCPUs (AMD EPYC).", "RPBE single point on a slab in our DFT code, with a search for lower electronic states, 2 runs (64 to 79 atoms): 18 to 39 s each on 16 vCPUs (AMD EPYC).", "searches for saddles and their ends with a learned potential, and not DFT (79 atoms): 45 s on one shared H100.", "rev-vdW-DF2 force constants of an adsorbate by finite differences in our DFT code, 3 runs (79 atoms): 758 to 1,020 s each on 16 vCPUs (Intel Xeon)."]}